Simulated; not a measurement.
{"formula": "Tl4Y3NpSe8", "space_group": "R-3m", "property": "orbital make-up of the electronic states", "method": {"name": "r²SCAN+rVV10, with Löwdin's projections of the states", "program": "our DFT code", "known_error": "In our tests on 61 crystals, our DFT code and VASP agreed within 0.05 eV on a centre and 1 point on a share nine times in ten, but another choice of orbitals often changes a share by 10 to 60% of itself, and typically moves a centre by 0.1 eV, or by 0.3 for an early metal's d and 0.7 for a metal's p."}, "notes": ["Our DFT code projects the states on free atoms' orbitals, made orthogonal by Löwdin's method, and our own script averages over energy, so counts and shares are approximate.", "A shell's centre is the mean energy of the middle 80% of its filled states, over all its element's atoms, and its marks are the means around their 10% and 90% points. Its count includes its share of the bonds, so a formally empty shell has one too.", "Energies are from the valence-band top, and states are counted down to −12 eV, or −17 for Tl 6s, Tl 6p, Y 4d, Np 6d and Se 4p. A shell may have gaps between its marks, so its centre is a mean and needn't be a level. Weight in a distant band can pull a mark far out, and the centre too.", "In reality the 5f states of Np are much changed by spin–orbit coupling and by correlation, which are left out, so their figures are only a rough guide.", "The shares of the highest filled and the lowest empty state are means over any states that are degenerate with them. Those within 0.3 eV can differ, since a flatter band nearby can outweigh that state.", "The rest of the states lies in shells that aren't named, such as most elements' outer s, or in no orbital, as between the atoms. Most metals' empty p shells aren't projected on, so their neighbours' counts and shares take in part of that weight.", "The d shells of Y and Np are wide enough to take in part of the neighbours' states, so their weight in the filled states can be too high.", "These states are calculated without spin–orbit coupling, which would split Se 4p and Tl 6p.", "The remaining notes are on the crystal's structure and ground state.", "A partly filled 5f shell has several states in r²SCAN, and a calculation can end in one that is up to 0.1 eV per atom above the lowest, with another gap and another ranking of the magnetic orders.", "The ground state's moments on neptunium are the spins alone, without the orbital moments that spin–orbit coupling brings. The real moments on neptunium, and their order, may be quite different, or they may vanish.", "r²SCAN puts the filled 5f levels of neptunium too high and the empty ones too low, so the real gap may be much wider than r²SCAN's.", "With spin–orbit coupling a gap in r²SCAN+rVV10 is usually too narrow, so it needn't be nearer the real one than the gap without.", "r²SCAN+rVV10 can choose the wrong magnetic order, or give one to a crystal that really has none."], "caution": "The crystal's structure or ground state is in some doubt; see the notes after the results.", "structure": {"cell": {"a": 8.348, "c": 23.018}, "sites": [["Tl", "3a", 0, 0, 0], ["Tl", "9e", 0.5, 0, 0], ["Y", "9d", 0.5, 0, 0.5], ["Np", "3b", 0, 0, 0.5], ["Se", "6c", 0, 0, 0.2353], ["Se", "18h", 0.1638, 0.8362, 0.0975]], "relaxed_in": "r²SCAN+rVV10", "starting_structure": "a calculated one from the Alexandria database"}, "values": {"filled_shells": {"Tl 6s": {"electrons_per_atom": 1.9, "centre_eV": -5.07, "lower_mark_eV": -6.5, "upper_mark_eV": -1.7}, "Tl 6p": {"electrons_per_atom": 0.9, "centre_eV": null, "lower_mark_eV": null, "upper_mark_eV": -2.3}, "Y 4d": {"electrons_per_atom": 1.8, "centre_eV": null, "lower_mark_eV": null, "upper_mark_eV": -1.8}, "Np 6d": {"electrons_per_atom": 2.0, "centre_eV": null, "lower_mark_eV": null, "upper_mark_eV": -2.0}, "Np 5f": {"electrons_per_atom": 4.2, "centre_eV": -0.51, "lower_mark_eV": -2.0, "upper_mark_eV": -0.2}, "Se 4p": {"electrons_per_atom": 4.6, "centre_eV": -2.8, "lower_mark_eV": -4.5, "upper_mark_eV": -1.6}}, "shares_within_0.3_eV_of_the_valence_band_top_percent": {"Np 5f": 75, "Se 4p": 18, "Y 4d": 4, "Tl 6p": 1, "the rest": 1}, "shares_within_0.3_eV_of_the_conduction_band_bottom_percent": {"Np 5f": 34, "Y 4d": 31, "Tl 6p": 11, "Np 6d": 9, "Se 4p": 7, "the rest": 7}, "shares_of_the_highest_filled_state_percent": {"Np 5f": 68, "Se 4p": 31, "the rest": 1}, "shares_of_the_lowest_empty_state_percent": {"Y 4d": 60, "Np 6d": 19, "Se 4p": 11, "the rest": 10}, "other_spins_edge_below_the_valence_band_top_eV": 0.26, "other_spins_edge_above_the_conduction_band_bottom_eV": 0.07, "top_and_bottom_have_opposite_spins": false}, "ground_state": {"method": "r²SCAN+rVV10", "program": "our DFT code", "energy_above_hull_meV_per_atom": 2, "magnetic_order": "ferromagnetic", "kind_of_order_is_decided_in_this_method": false}, "notes_on_the_results": {"notes": ["Part of Tl 6p lies far down, among the s bands, which pull its lower mark down to −13.0 eV, and can pull its centre too, which comes out at −4.97 eV, so neither is given as a value.", "Part of Y 4d lies far down, among the s bands, which pull its lower mark down to −11.5 eV, and can pull its centre too, which comes out at −3.66 eV, so neither is given as a value.", "Part of Np 6d lies far down, among the s bands, which pull its lower mark down to −13.0 eV, and can pull its centre too, which comes out at −4.34 eV, so neither is given as a value.", "The remaining notes are on the crystal's structure and ground state.", "The magnetic order is undecided, since the lowest states are too close to rank with confidence.", "The magnetic order is in doubt, since the runs that ranked the orders may have filled the orbitals differently."]}, "run_times": {"this_property": ["Our DFT code, r²SCAN+rVV10 single point with density of states (16 atoms, 4×4×4 k-mesh, 8×8×8 k-mesh for the density of states, spin-polarised): 2.6 min on 16 vCPUs (Intel Xeon)."]}}